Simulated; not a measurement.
{"formula": "PtCr2O8", "space_group": "C2/m", "property": "Seebeck coefficient against doping and temperature", "of": {"carriers": "holes"}, "method": {"name": "Boltzmann equation at a constant relaxation time, on r²SCAN's bands with spin–orbit coupling and without rVV10", "program": "The DFT code and BoltzTraP2 26.3.1", "known_error": "In our only tests with gaps over 1 eV in r²SCAN, on three oxides and TiCoSb, whose gaps reach 2.2 eV, it fell short of all 14 measured coefficients, typically by a third."}, "notes": ["BoltzTraP2 interpolated the bands from 359 k-points that symmetry leaves distinct, and misses further points near the edges by about 1 meV.", "Each mass is that of one parabolic band with as many holes and the same conductivity or Seebeck coefficient. Those are of the holes alone, and count the undoped crystal's own among them.", "While one sign of carrier conducts, the coefficient depends on how the relaxation time changes with energy, and not on its length. The second set of values has scattering in proportion to the density of states, which in doped crystals missed measurements by more, nearly always falling short, and sometimes had the wrong sign.", "The highest power factor is sought among the dopings of 10¹⁷ to 10²¹ per cm³ that give the coefficient the carriers' own sign, and leave the Fermi level within 0.5 eV of the gap.", "Doping only moves the Fermi level in the static crystal's bands, which is crude at 10²¹ per cm³. Phonon drag and polarons are left out, and whether the crystal can be so doped or so heated isn't calculated."], "caution": "Some of these results are doubtful; see the notes after them.", "values": {"net_doping_per_cm3": [1e+18, 1e+19, 1e+20, 1e+21], "seebeck_coefficient_microvolt_per_K": {"300 K": [702, 504, 306, 114], "600 K": [755, 561, 362, 164], "900 K": [-15, 520, 386, 186]}, "seebeck_coefficient_with_scattering_by_density_of_states_microvolt_per_K": {"300 K": [686, 488, 290, 97], "600 K": [732, 544, 346, 149], "900 K": [-239, 450, 372, 174]}, "seebeck_coefficient_by_axis_microvolt_per_K": {"best conducting": {"300 K": [706, 508, 310, 120], "600 K": [762, 567, 368, 170], "900 K": [107, 542, 391, 190]}, "second": {"300 K": [691, 492, 293, 94], "600 K": [730, 533, 334, 130], "900 K": [-674, 529, 355, 152]}, "third": {"300 K": [702, 504, 307, 122], "600 K": [576, 608, 413, 232], "900 K": [299, -291, 466, 302]}}, "conductivity_over_relaxation_time_1e18_per_ohm_m_s": {"300 K": [0.011, 0.11, 1.1, 11], "600 K": [0.0099, 0.098, 0.98, 9.1], "900 K": [0.036, 0.088, 0.82, 7.6]}, "conductivity_over_relaxation_time_by_axis_1e18_per_ohm_m_s": {"best conducting": {"300 K": [0.026, 0.26, 2.6, 25], "600 K": [0.024, 0.24, 2.4, 23], "900 K": [0.076, 0.22, 2.0, 19]}, "second": {"300 K": [0.0076, 0.076, 0.75, 6.5], "600 K": [0.0056, 0.056, 0.55, 4.7], "900 K": [0.02, 0.043, 0.4, 3.5]}, "third": {"300 K": [0.00019, 0.0019, 0.019, 0.18], "600 K": [0.00021, 0.0019, 0.019, 0.19], "900 K": [0.012, 0.0064, 0.023, 0.24]}}, "undoped_seebeck_coefficient_microvolt_per_K": {"600 K": -286, "900 K": -207}, "undoped_seebeck_coefficient_with_scattering_by_density_of_states_microvolt_per_K": {"600 K": -595, "900 K": -377}, "undoped_seebeck_coefficient_by_axis_microvolt_per_K": {"best conducting": {"600 K": -108, "900 K": -94}, "second": {"600 K": -956, "900 K": -673}, "third": {"600 K": 165, "900 K": 143}}, "undoped_conductivity_over_relaxation_time_1e18_per_ohm_m_s": {"600 K": 0.00097, "900 K": 0.038}, "undoped_conductivity_over_relaxation_time_by_axis_1e18_per_ohm_m_s": {"best conducting": {"600 K": 0.0019, "900 K": 0.076}, "second": {"600 K": 0.00072, "900 K": 0.027}, "third": {"600 K": 0.00034, "900 K": 0.011}}, "undoped_carriers_of_each_sign_per_cm3": {"600 K": 3.4e+16, "900 K": 1.6e+18}, "fermi_level_below_the_valence_band_top_eV": {"300 K": [-0.16, -0.1, -0.04, 0.05], "600 K": [-0.36, -0.24, -0.12, 0.02], "900 K": [-0.52, -0.4, -0.22, -0.02]}, "conductivity_mass_in_electron_masses": {"300 K": [2.5, 2.5, 2.5, 2.7], "600 K": [2.9, 2.9, 2.9, 3.1], "900 K": [3.4, 3.4, 3.4, 3.7]}, "seebeck_mass_in_electron_masses": {"300 K": [5.0, 5.0, 5.0, 4.2], "600 K": [3.9, 3.9, 3.9, 3.5], "900 K": [3.1, 3.1, 3.1, 2.8]}, "highest_power_factor_over_relaxation_time_1e10_W_per_m_K2_s": {"300 K": 16, "600 K": 25, "900 K": 26}, "doping_at_that_power_factor_per_cm3": {"300 K": 5e+20, "600 K": 8e+20, "900 K": 9e+20}, "seebeck_coefficient_at_that_power_factor_microvolt_per_K": {"300 K": 169, "600 K": 184, "900 K": 192}, "gap_of_these_bands_eV": 1.0}, "structure": {"cell": {"a": 8.384, "b": 5.516, "c": 5.968, "beta": 88.48}, "sites": [["Pt", "2a", 0, 0, 0], ["Cr", "4i", 0.3583, 0, 0.2491], ["O", "4i", 0.2307, 0, 0.04], ["O", "4i", 0.2732, 0, 0.4844], ["O", "8j", 0.0238, 0.251, 0.7658]], "relaxed_in": "r²SCAN+rVV10", "starting_structure": "a calculated one, made by putting other elements into a structure from the Materials Project or the Crystallography Open Database and relaxing it with the learned potential PET-OMat"}, "ground_state": {"method": "r²SCAN+rVV10", "program": "dft", "energy_above_hull_meV_per_atom": 27, "magnetic_order": "none"}, "notes_on_the_results": {"notes": ["The undoped crystal's own electrons and holes change the coefficient by 10 μV/K or more up to 10¹⁹ per cm³ at 900 K, and the second set's often at heavier doping and lower temperature too. Those values, of which some even have their sign reversed, hang on the gap, and on giving electrons and holes the same relaxation time. r²SCAN usually makes a gap too narrow. HSE06 gives these bands a gap of 2.12 eV.", "The bands have a gap of 1.00 eV, against a gap of 0.99 eV without spin–orbit coupling.", "Within 0.3 eV of their top, the valence bands have maxima at the zone-boundary point k = (0.5, 0.5, 0.5) (one valley) and at the zone-boundary point k = (1, 0, 0) (one valley, 0.29 eV lower). Here k is in the reciprocal axes of the conventional cell. Valleys with a barrier of under 15 meV between them count as one.", "The undoped values hang on the gap, and the coefficient above all on the assumption that electrons and holes have the same relaxation time. At 600 K they hold only for a perfect crystal, since a real one's defects can outnumber so few carriers. At 300 K the gap is too wide for the sums to give them.", "The values without an axis are for grains of all orientations side by side. In so low a symmetry the axes are the conductivity's principal ones, which are found anew at each doping and temperature. It can conduct under 5% as well along the third as it does at best, so the coefficient there is of little use, and a few carriers of the other sign can set it.", "The remaining notes are on the crystal's structure and ground state.", "In our tests on compounds of Rh, Ir, Pd, Pt or Au with oxygen or a halogen, so narrow a gap in r²SCAN+rVV10 was typically 45 to 65% narrower than HSE06's, which may itself be too wide."]}, "run_times": {"this_property": ["r²SCAN single point, 2 runs (11 atoms): 7 s (64 k-points) and 12 s (300 k-points) on 4 vCPUs (AMD EPYC).", "r²SCAN single point with band energies, 2 runs (11 atoms, 64 k-points): 6 s (bands at 27 k-points) and 9 s (bands at 115 k-points) on 4 vCPUs (AMD EPYC).", "r²SCAN+SOC single point with band energies, 3 runs (11 atoms, 64 k-points): from 6 s (bands at 9 k-points) to 31 s (bands at 304 k-points) on 16 vCPUs (AMD EPYC), summing to 48 s.", "BoltzTraP2, band interpolation and Boltzmann transport (11 atoms, 8 bands, 359 irreducible k-points): 7 s on 4 vCPUs (AMD EPYC).", "BoltzTraP2, band interpolation and search for valleys (11 atoms, 8 bands, 359 irreducible k-points): 3 s on 4 vCPUs (AMD EPYC).", "Together these used 16 vCPU-minutes."]}}